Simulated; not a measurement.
{"formula": "Nb2CS", "space_group": "P6_3/mmc", "property": "pair of antisites", "of": {"defect": "C and S on each other's sites", "charge": 0}, "method": {"name": "r²SCAN supercell, relaxed in a fixed cell", "program": "dft", "known_error": "It wasn't checked against measurement; in our tests larger cells changed it by up to 0.52 eV, and may change it by more where the two atoms aren't neighbours or leave their sites."}, "notes": ["Two nearby atoms of unlike elements, from among C and S, were exchanged in a supercell of 72 atoms that repeats every 10.0 Å, and all atoms were relaxed in the fixed cell."], "caution": "Some of these results are doubtful; see the notes after them.", "values": {"energy_to_exchange_two_nearby_atoms_eV": 2.65}, "structure": {"cell": {"a": 3.325, "c": 11.542}, "sites": [["Nb", "4f", "1/3", "2/3", 0.5941], ["C", "2a", 0, 0, 0], ["S", "2c", "1/3", "2/3", 0.25]], "relaxed_in": "r²SCAN", "starting_structure": "a calculated one from the Materials Project"}, "ground_state": {"method": "r²SCAN", "program": "dft", "energy_above_hull_meV_per_atom": 18, "magnetic_order": "none"}, "notes_on_the_results": {"notes": ["The pair is C–S (3.47 Å), whose exchange takes 2.65 eV.", "The mean distance to the atoms that were nearest to each site goes from 2.21 to 2.42 Å with S on C's site (6 Nb) and from 2.63 to 2.36 Å with C on S's site (6 Nb).", "A learned potential (PET-OMat) gave DFT its first guess, and found no other low minimum by pushing the atoms around this pair, leaving aside any in which it goes back. The relaxation kept any symmetry that the pair has, which may be all that stops its atoms from going back."]}, "run_times": {"this_property": ["The learned potential PET-OMat, relaxations of a supercell with an antisite pair (72 atoms, 1 defect position): 30 s on 16 vCPUs (AMD EPYC).", "r²SCAN relaxation in a fixed cell, 2 runs (72 atoms, 3×3×3 k-mesh): 71 s (6 steps) and 74 s (5 steps) on 16 vCPUs (AMD EPYC).", "r²SCAN single point, 3 runs (72 atoms): from 90 s (3×3×3 k-mesh, spin-polarised) to 3.2 min (180 k-points) on 16 vCPUs (AMD EPYC), summing to 6.4 min.", "r²SCAN single point, 2 runs (8 atoms): 8 s (243 k-points) and 19 s (1,620 k-points) on 4 vCPUs (AMD EPYC).", "Together these used 2.5 vCPU-hours.", "Its runs, timed or not, include those on the perfect crystal."]}}